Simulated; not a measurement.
{"formula": "OsTe2", "space_group": "Pa-3", "property": "optical response and colour of a metal", "method": {"name": "r²SCAN", "program": "dft", "known_error": "In our tests on 21 metals, its reflectance near 633 nm missed the measured one by 4 percentage points in the median, but by 19 to 28 in copper, TiN and AuAl₂, and in an earlier test by 38 in VN."}, "notes": ["The spectrum is that of independent particles, without local fields or spin–orbit coupling. The free electrons' damping isn't calculated, but taken as 0.1 eV. The transitions between bands are smeared by 0.1 eV, and their lifetimes, which would smooth peaks and dips, are left out.", "A reflectance is a flat surface's at normal incidence, and the colour is that of its mirror reflection in daylight. They and ε are means over polarisations. The film is free-standing and has that mean ε, and the sunlight is AM1.5G. The sphere is far smaller than the wavelength, and a value for a range is a mean over photon energy.", "The remaining notes are on the crystal's structure and ground state.", "A real form can lie above another if it is made at high pressure or temperature. DFT can also misrank two forms, as r²SCAN puts rutile above anatase, and hcp Co above bcc."], "caution": "Some of these results are doubtful; see the notes after them.", "structure": {"cell": {"a": 6.441}, "sites": [["Os", "4a", 0, 0, 0], ["Te", "8c", 0.3729, 0.3729, 0.3729]], "relaxed_in": "r²SCAN", "starting_structure": "a measured one from the Crystallography Open Database"}, "values": {"unscreened_plasma_energy_of_free_electrons_eV": null, "lowest_plasmon_eV": null, "interband_onset_eV": null, "reflectance_percent": {"450 nm": 47, "550 nm": 47, "633 nm": 44, "650 nm": 43}, "permittivity_at_633_nm": {"ε1": 24, "ε2": 3.8}, "interband_ε2": {"0.5 eV": 1.1, "0.75 eV": 0.89, "1 eV": 0.86, "1.25 eV": 1.3, "1.5 eV": 2.0, "2 eV": 4.4, "3 eV": 17, "5 eV": 17}, "colour_CIELAB": {"L*": 74, "a*": -1, "b*": 0, "C*": 1}, "sunlight_absorbed_by_an_opaque_piece_percent": 58, "daylight_through_a_10_nm_film_percent": 26, "absorption_of_a_small_sphere_in_water_um2_per_um3": {"400 to 700 nm": 3.9, "700 to 1350 nm": 0.46}, "mean_interband_ε2_from_800_to_2500_nm": 1.2}, "ground_state": {"method": "r²SCAN", "program": "dft", "energy_above_hull_meV_per_atom": 15, "magnetic_order": "none"}, "notes_on_the_results": {"notes": ["In this method it is a semimetal, whose few free carriers depend on how the Fermi level is smeared. Their plasma energy comes out about 0.2 eV, which is too rough to count as a value, and the plasmon gets none either.", "Up to 8 eV, the mean ε₂ of the transitions between bands has local peaks of 24 at 3.6 eV and 24 at 4.3 eV. It is already over 1 at 0.3 eV, the lowest energy that is looked at, so no onset is given. But it falls under 1 higher up. Counting only energies below 5 eV, it stays there longest from 0.60 eV, and that stretch ends at 1.14 eV.", "The absorption of a small sphere of it in water has no strong, clear peak between 0.5 and 5 eV, but rises to 32 μm² per μm³ by 5 eV. The sphere's plasmon needs ε₁ near −3.5 and a small ε₂.", "The remaining notes are on the crystal's structure and ground state.", "The crystal lies 15 meV per atom above another structure of this formula, one built by analogy with a form of RuTe₂, in space group Pnnm.", "The ground state's bands, in r²SCAN, touch or overlap only slightly, and that functional can close a real gap.", "Spin–orbit coupling takes the ground state's density of states at the Fermi level from 0.02 to 0.32 per eV per atom."]}, "run_times": {"this_property": ["r²SCAN single point with independent-particle optics (12 atoms, 250 k-points, 193 bands, k·p interpolation between the k-points): 80 s on 4 vCPUs (AMD EPYC)."]}}